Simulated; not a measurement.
{"formula": "YPtAl", "space_group": "P2_1/m", "property": "electric field gradients and quadrupole couplings", "method": {"name": "r²SCAN", "program": "dft", "known_error": "These runs use's own PAW data, which differ from the ground state's."}, "notes": ["The gradients are for atoms at rest. Vzz is the tensor's principal value of largest size. A coupling is the size of eQVzz/h, for the isotope's tabulated quadrupole moment Q (Stone, IAEA, INDC(NDS)-0833, 2021). A site's number counts its element's sites in the structure's order.", "Spin–orbit coupling is left out, which can move the gradients at and beside Pt. In our tests it moved some heavy elements' by next to nothing, and Bi's in Bi₂Se₃ by over half."], "caution": "Some of these results are doubtful; see the notes after them.", "values": {"sites": {"Y1": {"Vzz_1e21_V_per_m2": 5.13, "asymmetry": 0.88}, "Y2": {"Vzz_1e21_V_per_m2": 5.69, "asymmetry": 0.22}, "Y3": {"Vzz_1e21_V_per_m2": 4.04, "asymmetry": 0.24}, "Pt1": {"Vzz_1e21_V_per_m2": 31.0, "asymmetry": 0.36, "Vzz_axis": "at 82° to its shortest bond (to Al)"}, "Pt2": {"Vzz_1e21_V_per_m2": 33.3, "asymmetry": 0.35, "Vzz_axis": "towards a neighbouring Y"}, "Pt3": {"Vzz_1e21_V_per_m2": 16.0, "asymmetry": 0.95, "Vzz_axis": "along b"}, "Al1": {"Vzz_1e21_V_per_m2": -0.92, "asymmetry": 0.98, "isotope": "27Al", "quadrupole_coupling_size_MHz": 3.27, "highest_NQR_line_MHz": 0.868}, "Al2": {"Vzz_1e21_V_per_m2": -0.62, "asymmetry": 0.26, "isotope": "27Al", "quadrupole_coupling_size_MHz": 2.19, "highest_NQR_line_MHz": 0.648}, "Al3": {"Vzz_1e21_V_per_m2": 1.79, "asymmetry": 0.52, "isotope": "27Al", "quadrupole_coupling_size_MHz": 6.36, "highest_NQR_line_MHz": 1.82}}}, "structure": {"cell": {"a": 7.019, "b": 4.266, "c": 11.835, "beta": 91.27}, "sites": [["Y", "2e", 0.0256, 0.25, 0.3745], ["Y", "2e", 0.1536, 0.25, 0.0806], ["Y", "2e", 0.5295, 0.25, 0.292], ["Pt", "2e", 0.2758, 0.25, 0.5723], ["Pt", "2e", 0.729, 0.25, 0.0916], ["Pt", "2e", 0.7631, 0.25, 0.7563], ["Al", "2e", 0.1421, 0.25, 0.7975], ["Al", "2e", 0.5046, 0.25, 0.9167], ["Al", "2e", 0.6471, 0.25, 0.5434]], "relaxed_in": "r²SCAN", "starting_structure": "a calculated one from the Alexandria database"}, "ground_state": {"method": "r²SCAN", "program": "dft", "energy_above_hull_meV_per_atom": 26, "magnetic_order": "none"}, "notes_on_the_results": {"notes": ["By Löwdin's projections in the DFT code, Pt1's d orbitals hold 9.01 electrons, and dxy + dx²−y² − (dxz + dyz)/2 − dz² is 0.00, with z along the axis of Vzz; Pt2's d orbitals hold 9.00 electrons, and dxy + dx²−y² − (dxz + dyz)/2 − dz² is −0.06, with z along the axis of Vzz; Pt3's d orbitals hold 8.99 electrons, and dxy + dx²−y² − (dxz + dyz)/2 − dz² is 0.00, with z along the axis of Vzz. These counts move charge from anions to cations, so they compare only between sites with like neighbours, and to about 0.03 electron. A positive imbalance makes Vzz more positive, but uneven p orbitals, which aren't counted, often outweigh it.", "The gradient at Pt1, Pt2 and Pt3 is what is left of large parts that cancel.", "At Y1, Y2, Y3, Al1, Al2 and Al3, a coarser mesh of k-points may change the gradient by up to a quarter, or by 0.04 × 10²¹ V/m² where it is small.", "We haven't compared a gradient at Pt1, Pt2 and Pt3 with measurement, so the known error doesn't cover it.", "Where the asymmetry is near 1, Vzz's sign and axis say little.", "The remaining notes are on the crystal's structure and ground state.", "The crystal lies 26 meV per atom above another structure of this formula, one from the Materials Project in space group Pnma."]}, "run_times": {"this_property": ["r²SCAN single point with electric field gradients (18 atoms, 528 k-points): 80 s on 16 vCPUs (Intel Xeon).", "r²SCAN single point with electric field gradients on a coarser k-mesh as a check (18 atoms, 240 k-points): 2.1 min on 4 vCPUs (Intel Xeon).", "r²SCAN single point (18 atoms, 240 k-points): 37 s on 16 vCPUs (Intel Xeon).", "Together these used 40 vCPU-minutes."]}}